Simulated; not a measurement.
{"formula": "Ca3Sn2O7", "space_group": "Cmc2_1", "property": "lattice thermal conductivity", "of": {"temperature_K": 600}, "method": {"name": "the phonons' Boltzmann equation with three-phonon, four-phonon and isotope scattering, and wave-like tunnelling between branches, on forces from r²SCAN", "program": "The DFT code, phono3py 4.13 and FourPhonon 1.3, with our own scripts for the force constants", "known_error": "In our test of r²SCAN near 300 K on 7 crystals with such strongly damped phonons, it was typically a factor of 1.4 from the measured value, and mostly too low."}, "notes": ["The crystal is taken as perfectly ordered, and any mixing of its elements on one kind of site, as in a solid solution, would usually lower the conductivity, and greatly if their masses differ widely.", "The conductivity is a mean over directions, for the perfect lattice as it is at 0 K, whether or not that survives to this temperature.", "The force constants were fitted to the forces in 70 randomly displaced supercells, with Born charges found by perturbation theory with r²SCAN.", "The strongest bonds set the cubic forces' share, which says little of a loosely held atom.", "The carriers' medians are weighted by the heat that each mode carries, and that of the free path needn't be the product of the other two. These medians follow whichever modes still carry the heat, so more scattering can raise them.", "Branches are counted from the lowest at each wavevector.", "The phonons' mesh has 294 wavevectors, and a listed mode's share of the heat is that of all its equivalent wavevectors together. The modes nearest Γ also stand for the longer waves that the mesh misses, so their shares, and those of the lowest frequencies, depend on the mesh.", "Tunnelling between branches is in the conductivity, and is left out of the shares of the heat and of the medians.", "The grains' walls are taken to scatter every phonon. The values by axis within one grain have the bulk crystal's tunnelling.", "An element's sites are numbered in the order in which the structure lists them.", "Wavevectors q are in the reciprocal axes of the conventional cell.", "The values leave out spin–orbit coupling.", "The remaining notes are on the crystal's structure and ground state.", "The gap in r²SCAN is typically 20 to 30% too narrow, by our tests."], "caution": "Some of these results are doubtful; see the notes after them.", "structure": {"cell": {"a": 19.661, "b": 5.561, "c": 5.72}, "sites": [["Ca", "4a", 0, 0.2362, 0], ["Ca", "8b", 0.1916, 0.2416, 0.1119], ["Sn", "8b", 0.1003, 0.2512, 0.555], ["O", "4a", 0, 0.3542, 0.5934], ["O", "8b", 0.0783, 0.0521, 0.255], ["O", "8b", 0.1212, 0.4483, 0.8524], ["O", "8b", 0.2003, 0.16, 0.5185]], "relaxed_in": "r²SCAN", "starting_structure": "a calculated one from the Materials Project"}, "values": {"conductivity_W_per_m_K": 2.7, "conductivity_by_axis_W_per_m_K": {"a": 2.5, "b": 2.8, "c": 2.9}, "isotopically_pure_conductivity_W_per_m_K": 2.7, "conductivity_in_100_nm_grains_W_per_m_K": 2.3, "conductivity_by_axis_within_one_100_nm_grain_W_per_m_K": {"a": 2.0, "b": 2.4, "c": 2.5}, "frequency_below_which_heat_is_carried_in_100_nm_grains_cm-1": {"50%": 70, "90%": 297}, "percent_of_heat_by_the_lowest_three_branches_in_100_nm_grains": 67, "lattice_thermal_diffusivity_mm2_per_s": 0.91, "isochoric_heat_capacity_MJ_per_m3_K": 2.98, "heat_carriers": {"median_free_path_nm": 19, "median_speed_km_per_s": 3.3, "median_lifetime_ps": 4.8, "percent_of_heat_capacity_that_carries_half_the_heat": 0.39}, "frequency_below_which_heat_is_carried_cm-1": {"50%": 68, "90%": 262}, "percent_of_heat_by_frequency_cm-1": {"0 to 50": 33, "50 to 100": 41, "100 to 150": 7, "150 to 200": 5, "200 to 250": 3, "250 to 300": 3, "300 to 350": 2, "350 to 400": 1, "over 400": 5}, "percent_of_heat_by_branch": {"1": 23, "2": 25, "3": 26, "4": 3, "5": 2, "6": 1, "7 to 72": 21}, "modes_that_carry_the_most_heat": [{"branch": 3, "at": "q = (1/3, 0, 1/7)", "equivalent_wavevectors": 4, "frequency_cm-1": 69, "speed_km_per_s": 6.3, "lifetime_ps": 6.8, "percent_of_heat": 4.3}, {"branch": 3, "at": "q = (0, 0, 1/7)", "equivalent_wavevectors": 2, "frequency_cm-1": 58, "speed_km_per_s": 6.7, "lifetime_ps": 9.2, "percent_of_heat": 4.2}, {"branch": 3, "at": "q = (1/3, 1/7, 0)", "equivalent_wavevectors": 4, "frequency_cm-1": 68, "speed_km_per_s": 6.2, "lifetime_ps": 5.2, "percent_of_heat": 3.3}, {"branch": 1, "at": "q = (0, 1/7, 0)", "equivalent_wavevectors": 2, "frequency_cm-1": 32, "speed_km_per_s": 3.7, "lifetime_ps": 21, "percent_of_heat": 3.0}, {"branch": 3, "at": "q = (1/3, 0, 0)", "equivalent_wavevectors": 2, "frequency_cm-1": 39, "speed_km_per_s": 6.8, "lifetime_ps": 11, "percent_of_heat": 3.0}, {"branch": 1, "at": "q = (1/3, 0, 0)", "equivalent_wavevectors": 2, "frequency_cm-1": 22, "speed_km_per_s": 3.8, "lifetime_ps": 35, "percent_of_heat": 3.0}, {"branch": 3, "at": "q = (0, 1/7, 0)", "equivalent_wavevectors": 2, "frequency_cm-1": 55, "speed_km_per_s": 6.1, "lifetime_ps": 7.0, "percent_of_heat": 2.8}, {"branch": 2, "at": "q = (1/3, 0, 0)", "equivalent_wavevectors": 2, "frequency_cm-1": 22, "speed_km_per_s": 3.8, "lifetime_ps": 31, "percent_of_heat": 2.7}], "heat_capacity_weighted_anharmonic_linewidth_percent_of_frequency": 4.7, "cubic_forces_at_classical_thermal_displacements_percent_of_harmonic": 22, "four_phonon_percent_of_heat_carrying_phonons_scattering": 15, "tunnelling_percent_of_conductivity": 32}, "ground_state": {"method": "r²SCAN", "program": "dft", "energy_above_hull_meV_per_atom": 25, "magnetic_order": "none"}, "notes_on_the_results": {"notes": ["The conductivity would be 14% higher without four-phonon scattering, and unchanged in the relaxation-time approximation.", "Our own correction for the longest sound waves, which phono3py's mesh samples poorly, gives 12% of the conductivity.", "Tunnelling isn't calculated again for the mean values without four-phonon scattering, with one isotope of each element and in grains, but is held at 0.87 W/(m K).", "By the fitted force constants, the lowest optical mode at Γ is 95 cm⁻¹, moving the atoms mostly along b, with 62% of its kinetic energy on Sn, 25% on O (13% on O3) and 13% on Ca; and the lowest mode of the waves that double the cell, at the zone-boundary point q = (1, 0, 0), is 55 cm⁻¹, moving the atoms mostly along c, with 58% of its kinetic energy on Sn, 23% on O and 19% on Ca (12% on Ca1).", "At 600 K its phonons are strongly damped. Heat then also shifts their frequencies, which is left out, and can change the value by a third or more.", "A separate calculation of its harmonic spectrum, by frozen waves, found no imaginary mode at its own wavevectors.", "The remaining notes are on the crystal's structure and ground state.", "Learned potentials relaxed some other structures of this formula and put them higher, and DFT didn't calculate them, so one may still be lower."]}, "run_times": {"this_property": ["Drawing of randomly displaced supercells: 2 s on 4 vCPUs (Intel Xeon).", "r²SCAN single point, 60 runs: from 10 s (96 atoms, 2 k-points) to 45 s (120 atoms, 6 k-points) on 16 vCPUs (AMD EPYC), summing to 20 min.", "r²SCAN single point, 14 runs: from 15 s (72 atoms, 2 k-points) to 28 s (120 atoms, 1 k-point) on 4 vCPUs (AMD EPYC), summing to 5.3 min.", "r²SCAN DFPT permittivity and Born charges with their ground state (24 atoms, 36 k-points, further k-points of its own for the field's response): 44 s on 16 vCPUs (AMD EPYC).", "phono3py and FourPhonon, phonon Boltzmann transport with three-phonon scattering and randomly sampled four-phonon processes, after a fit of force constants to given forces (24 atoms, 294 three-phonon q-points): 6.3 min on 16 vCPUs (AMD EPYC).", "Together these used 7.5 vCPU-hours."]}}